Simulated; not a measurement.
{"formula": "YCrCl6", "space_group": "C2", "property": "magnetocrystalline anisotropy and orbital moments", "method": {"name": "r²SCAN with spin–orbit coupling, in the projected form, by second variation", "program": "dft", "known_error": "On insulators with first-row d³ or high-spin d⁵ ions in our tests, it missed the measured anisotropy by up to 0.35 meV per magnetic atom. On eight of those in the DFT code, second variation missed by up to 0.13 meV, which was half of that crystal's measured value, and gave the wrong sign for one with a tiny anisotropy. r²SCAN has no unique form for spins that can tilt. On 60 random magnets with small cells, in the DFT code but with older PAW data and coarser k-meshes, the spin–orbit part in its multicollinear form, which we trust less, differed from the projected form's by a median of 21%, and had the other sign for 6. In the projected form, second variation came within 10% of self-consistent runs for 56 of the 58 of those that had both."}, "notes": ["These values belong to the calculated collinear order, which may well not be the real one, and another order would have others.", "The anisotropy is for 0 K, and includes the dipolar energy. We haven't tested the orbital moments against measurements.", "The remaining notes are on the crystal's structure and ground state.", "In our tests on five chlorides and bromides, the gap in r²SCAN with a U was up to 1.5 eV too narrow.", "r²SCAN+U+rVV10 can choose the wrong magnetic order, or give one to a crystal that really has none."], "caution": "Some of these results are doubtful; see the notes after them.", "values": {"anisotropy_constant_MJ_per_m3": 0.0044, "anisotropy_energy_meV_per_magnetic_atom": 0.0057, "easy_axis": "[0.27 0 1]", "hard_axis": "[1 0 0.07]", "direction_is_clear_of_the_known_error": false, "spin_magnetisation_T": 0.17, "orbital_moments_μB": {"spins along [0.27 0 1]": {"Cr": -0.016}, "spins along b": {"Cr": -0.016}}}, "structure": {"cell": {"a": 6.407, "b": 11.085, "c": 6.199, "beta": 110.13}, "sites": [["Y", "2a", 0, 0, 0], ["Cr", "2a", 0, 0.3324, 0], ["Cl", "4c", 0.2227, 0.3332, 0.7661], ["Cl", "4c", 0.2248, 0.1824, 0.2426], ["Cl", "4c", 0.2307, 0.4819, 0.2396]], "relaxed_in": "r²SCAN+U+rVV10 (U = 1 eV on Cr)", "starting_structure": "a calculated one from the Open Quantum Materials Database"}, "ground_state": {"method": "r²SCAN+U+rVV10", "program": "dft", "energy_above_hull_meV_per_atom": 33, "magnetic_order": "ferromagnetic", "kind_of_order_is_decided_in_this_method": false}, "notes_on_the_results": {"notes": ["Spin–orbit coupling is added to the collinear state by second variation. In r²SCAN the spin moments within atomic spheres are Cr 2.70 μB. This calculation leaves out the U, so its moments and gap differ from the ground state's. Without spin–orbit coupling, and on a rough k-mesh, the gap is about 2.7 eV.", "The easiest direction comes out as [0.27 0 1]. Spins along b cost 0.0057 meV per magnetic atom more, and along [1 0 0.07], the hardest, 0.0069. The barrier between the first two is K = 0.0044 MJ/m³. K is less than semilocal functionals usually miss by in an insulator, so which direction is easier isn't settled.", "In meV per magnetic atom, the energy along b less that along [0.27 0 1] is made of +0.0057 from spin–orbit coupling in second variation and +0.0000 from the dipolar fields between the atoms (without a sample's shape). Half the change in each element's spin–orbit energy is Y +0.0005, Cr +0.0031, Cl +0.0022. That splits what two elements cause together equally between them, and would add up to the first part if second order were exact.", "Orbital moments are means over a site's atoms, projected on orthogonalised (Löwdin) atomic orbitals, in second variation, and positive where parallel to the atom's spin.", "The anisotropy field 2|K|/M would be 0.065 T and the hardness 0.44, but no field, magnetic hardness or energy product is given as a value, since K's sign isn't settled.", "The dipolar part is summed over the spin density of the run without spin–orbit coupling. It leaves out each atom's field on itself, taking an atom to be all the points that lie nearest to it. With touching spheres as the atoms, it would be −0.0004 meV per magnetic atom, in place of +0.0000.", "In its projected form, r²SCAN sees the spin density only along the direction that is being tested, so a tilt of the spins away from that direction has no exchange field.", "The finest k-mesh has 384 points, with a smearing of 0.05 eV. The directions are compared by their free energies at that smearing. The PAW data and the cutoff, of 528 eV, are the defaults of the DFT code.", "The remaining notes are on the crystal's structure and ground state.", "The magnetic order is undecided, since the lowest states are too close to rank with confidence.", "The gap depends on the order: in r²SCAN+U+rVV10 and on the same k-points, another state, with opposed spins and no net moment, has a gap that is 0.26 eV wider."]}, "run_times": {"this_property": ["r²SCAN single point (8 atoms, 48 k-points, spin-polarised): 17 s on 4 vCPUs (Intel Xeon).", "NumPy and SciPy, dipolar sum over the spin density: 6 s on 4 vCPUs (Intel Xeon).", "r²SCAN single point with force-theorem magnetic anisotropy, continued from the converged state, 2 runs (8 atoms, 48 k-points, spin-polarised): 39 s and 2.1 min (384-point k-mesh for the non-self-consistent bands) on 4 vCPUs (Intel Xeon).", "Together these used 13 vCPU-minutes."]}}